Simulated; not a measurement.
{"formula": "Ba5Sr4Ca3", "space_group": "P-1", "property": "magnetic ground state among collinear orders", "method": {"name": "r²SCAN", "program": "dft", "known_error": "On metals with no moment on V to Ni or in an f shell in our tests, it told rightly whether a magnet has a net moment or is an antiferromagnet in 4 of 7, gave moments to 7 of 18 that have no magnetic order, and made weak magnets' moments several times too large. Its competing phases and elements may have used any of our builds. Put on one zero, their energies agreed within 0.13 meV per atom in nine of ten, but about one magnetic run in fifty ended in another state."}, "notes": ["The moments are spins alone, and a site's is that within a sphere whose radius is about 0.4 of its atom's shortest bond.", "A label such as Ca2 counts that element's sites, in the structure's order."], "caution": "Some of these results are doubtful; see the notes after them.", "structure": {"cell": {"a": 8.088, "b": 8.44, "c": 10.739, "alpha": 103.56, "beta": 97.22, "gamma": 100.83}, "sites": [["Ba", "1a", 0, 0, 0], ["Ba", "2i", 0.3094, 0.5064, 0.3416], ["Ba", "2i", 0.4868, 0.7476, 0.9974], ["Sr", "2i", 0.1582, 0.278, 0.671], ["Sr", "2i", 0.3279, 1.0118, 0.3458], ["Ca", "1c", 0, 0.5, 0], ["Ca", "2i", 0.1734, 0.7871, 0.6684]], "relaxed_in": "r²SCAN", "starting_structure": "a calculated one from the Alexandria database"}, "values": {"magnetic_order": "ferromagnetic", "kind_of_order_is_decided_in_this_method": false, "net_moment_μB_per_formula_unit": 0.52, "magnetisation_T": 0.009, "site_moments_μB": {"Ca2": 0.03}, "spin_polarisation_at_fermi_level_percent": -4, "list_of_orders": [{"order": "weak moments", "energy_meV_per_magnetic_atom": -21}, {"order": "parallel spins", "energy_meV_per_magnetic_atom": 0}, {"order": "no moments", "energy_meV_per_magnetic_atom": 99}]}, "ground_state": {"method": "r²SCAN", "program": "dft", "energy_above_hull_meV_per_atom": 20}, "notes_on_the_results": {"notes": ["By their coarse meshes of k-points, the list's energies can be several meV off.", "The polarisation is averaged over about 0.1 eV, and is negative since it favours the minority spin.", "Another structure of this formula, one from Alexandria in space group P-1 too, with much the same sites, lies 14 meV per atom below the crystal.", "The magnetic order is undecided, since a rougher run with opposed spins, which are slight within the atomic spheres, ended near or below parallel spins and wasn't followed up. The values are for the lowest of the other states. DFT often gives a metal weak moments that the real one lacks, so this one's may not be real.", "No state is clearly lower than this one, of those found from seven collinear starts. The list's distances and energies, per magnetic atom, are from rougher runs with fewer k-points, on the structure relaxed from parallel spins. With the two compared states relaxed and with the full k-points, the best other state lies 17.3 meV per magnetic atom higher. Most of the moment lies outside the spheres of the atoms that count as magnetic, so these energies aren't couplings between those atoms' spins. One rougher run, whose opposed spins are slight within the atomic spheres, ended 1.5 meV per magnetic atom below parallel spins, and isn't counted among the other states. So parallel spins may lead by less or not at all. The atoms that count as magnetic here are 1/5 of the Ba and all of the Ca.", "The list's differences are far larger than the final runs', so its states probably have other fillings of the orbitals, and those differences aren't couplings of the spins."]}}